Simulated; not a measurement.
{"formula": "MnTi3S6", "space_group": "R-3", "property": "relaxed structure and formation energy", "method": {"name": "r²SCAN", "program": "dft", "known_error": "On magnetic metals in our tests, it missed measured formation enthalpies by 0.08 eV per atom and volumes by 2% on average. Its competing phases and elements may have used any of our builds. Put on one zero, their energies agreed within 0.13 meV per atom in nine of ten, but about one magnetic run in fifty ended in another state."}, "notes": ["A learned potential took the relaxation's first steps, and DFT finished it. No distortion of lower symmetry was looked for, except any that an order of spins or orbitals brings, so the crystal may be unstable against one.", "The hull is built from a list of measured and predicted phases of these elements, in the same method. Most of those were relaxed by a learned potential and then loosely by DFT, which in a few left the potential's cell as it was.", "In our tests the cohesive energies of 22 transition metals missed by 0.4 eV per atom on average, and a compound carries its elements' errors in proportion.", "The states at the Fermi level are averaged over about 0.1 eV.", "A label such as Ti1 counts that element's sites, in the structure's order.", "The formation energy is relative to antiferromagnetic δ-Mn (lower in r²SCAN than its usual form), ω-Ti (lower in r²SCAN than its usual form) and orthorhombic S₈.", "Without a U, r²SCAN can turn an insulating sulfide or selenide with moments into a metal, as r²SCAN did GaV₄S₈ in our tests, though most such metals had no gap in HSE06 either.", "r²SCAN can give a metal moments that are too large, or that the real one lacks, and can choose the wrong order."], "values": {"formation_energy_eV_per_atom": -1.509, "energy_above_hull_meV_per_atom": 0, "cohesive_energy_eV_per_atom": 5.01, "band_gap_eV": 0.0, "states_at_fermi_level_per_eV_per_atom": 0.44, "unenhanced_sommerfeld_coefficient_mJ_per_K2_per_mol_of_atoms": 1.05, "density_g_per_cm3": 3.54, "volume_Å3_per_atom": 18.32, "magnetic_order": "ferrimagnetic", "kind_of_order_is_decided_in_this_method": true, "net_moment_μB_per_formula_unit": 3.16, "dimensions_of_bonding": 3, "is_polar": false, "nearest_neighbours_Å": {"Ti–S": 2.43, "Mn–S": 2.51}, "neighbours": {"Mn": "6 S at 2.51 Å and 2 Ti at 3.04 Å [MnS₆ octahedron, angles 86 to 94°]", "Ti1": "6 S at 2.44 Å [TiS₆ octahedron]", "Ti2": "6 S (3 at 2.43 and 3 at 2.48 Å) and 1 Mn at 3.04 Å [TiS₆ octahedron]", "S": "3 Ti (1 at 2.43, 1 at 2.44 and 1 at 2.48 Å) and 1 Mn at 2.51 Å"}, "shortest_distances_of_other_pairs_Å": {"Ti–Ti": 3.44}, "lowest_mixture_of_other_formulas": [{"formula": "MnTi4S8", "space_group": "C2/m", "share_of_atoms": 0.65, "formation_energy_eV_per_atom": -1.513, "structure_is_by_analogy": true}, {"formula": "Ti2S3", "space_group": "Cc", "share_of_atoms": 0.25, "formation_energy_eV_per_atom": -1.641, "structure_is_by_analogy": true}, {"formula": "MnS", "space_group": "F-43m", "share_of_atoms": 0.1, "formation_energy_eV_per_atom": -1.12, "structure_is_from": "the Materials Project"}], "energy_above_that_mixture_meV_per_atom": -4}, "measured": ["Measured on Mn0.3333TiS2 (alloy): Sommerfeld coefficient 27 mJ/(K²·mol of atoms)."], "structure": {"cell": {"a": 5.954, "c": 17.903}, "sites": [["Mn", "3a", 0, 0, 0], ["Ti", "3b", 0, 0, 0.5], ["Ti", "6c", 0, 0, 0.1698], ["S", "18f", 0.0026, 0.3331, 0.0865]], "relaxed_in": "r²SCAN", "before_relaxation": {"source": "a calculated one from the Alexandria database", "space_group": "R-3", "cell": {"a": 5.845, "c": 16.614}, "sites": [["Mn", "3a", 0, 0, 0], ["Ti", "3b", 0, 0, 0.5], ["Ti", "6c", 0, 0, 0.1692], ["S", "18f", 0.0019, 0.3297, 0.078]]}}, "notes_on_the_results": {"notes": ["Through its 6 S, Mn shares faces with 2 Ti, and corners with 12 Ti. Through its 6 S, Ti1 shares edges with 6 Ti, and corners with 6 Mn. Through its 6 S, Ti2 shares a face with 1 Mn, edges with 6 Ti, and corners with 3 Mn.", "The MnS in the mixture lies 45 meV per atom below its usual form, which is in space group Fm-3m (COD 9008675).", "Another structure of this formula, one built by analogy with a form of NiTi₃S₆, in space group P-31c, is level with the crystal, and has nearly the same volume.", "The relaxed crystal is itself among the listed phases, one built by analogy with a form of NiTi₃S₆."]}, "run_times": {"relaxation_and_ground_state": ["The learned potential PET-OMat, first guess at the structure, which DFT may not use (10 atoms): 7 s on 4 vCPUs (Intel Xeon).", "r²SCAN single point, 2 runs (10 atoms, spin-polarised): 10 s (100 k-points, light settings) and 12 s (4×4×4 k-mesh) on 4 vCPUs (AMD EPYC).", "r²SCAN single point, 21 runs (spin-polarised): from 8 s (10 atoms, 320 k-points, light settings) to 4.0 min (40 atoms, 256 k-points) on 16 vCPUs (AMD EPYC), summing to 11 min.", "r²SCAN relaxation, 3 runs (spin-polarised): from 18 s (10 atoms, 245 k-points, 7 steps) to 1.8 min (40 atoms, 60 k-points, 5 steps) on 16 vCPUs (AMD EPYC), summing to 3.0 min.", "r²SCAN single point (10 atoms, 245 k-points, spin-polarised, light settings): 22 s on 16 vCPUs (AMD EPYC).", "r²SCAN single point with band energies, 2 runs (10 atoms, 1,024 k-points, spin-polarised): 21 s (bands at 47 k-points) and 43 s (bands at 246 k-points) on 16 vCPUs (AMD EPYC).", "Together these used 4.2 vCPU-hours."]}}